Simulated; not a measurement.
{"formula": "RhZn5", "space_group": "Immm", "property": "electric field gradients and quadrupole couplings", "method": {"name": "r²SCAN", "program": "dft", "known_error": "In our tests on 74 crystals, 83 quadrupole couplings of various elements lay typically 10% from the measured ones, and within 25% four times in five, though small ones can be far off."}, "notes": ["The gradients are for atoms at rest. Vzz is the tensor's principal value of largest size. A coupling is the size of eQVzz/h, for the isotope's tabulated quadrupole moment Q (Stone, IAEA, INDC(NDS)-0833, 2021). A site's number counts its element's sites in the structure's order."], "caution": "Some of these results are doubtful; see the notes after them.", "structure": {"cell": {"a": 4.205, "b": 5.232, "c": 7.395}, "sites": [["Rh", "2a", 0, 0, 0], ["Zn", "2d", 0.5, 0, 0.5], ["Zn", "8l", 0, 0.2507, 0.3351]], "relaxed_in": "r²SCAN", "starting_structure": "a calculated one from the Alexandria database"}, "values": {"sites": {"Rh": {"Vzz_1e21_V_per_m2": 2.8, "asymmetry": 0.06}, "Zn1": {"Vzz_1e21_V_per_m2": -7.67, "asymmetry": 0.6, "Vzz_axis": "along b (towards a neighbouring Rh)", "isotope": "67Zn", "quadrupole_coupling_size_MHz": 22.6, "highest_NQR_line_MHz": 6.4}, "Zn2": {"Vzz_1e21_V_per_m2": 3.91, "asymmetry": 0.29, "Vzz_axis": "at 61° to its shortest bond (to Zn)", "isotope": "67Zn", "quadrupole_coupling_size_MHz": 11.5, "highest_NQR_line_MHz": 3.41}}}, "ground_state": {"method": "r²SCAN", "program": "dft", "energy_above_hull_meV_per_atom": 30, "magnetic_order": "none"}, "notes_on_the_results": {"notes": ["At Rh, a coarser mesh of k-points may change the gradient by up to a quarter, or by 0.04 × 10²¹ V/m² where it is small."]}, "run_times": {"this_property": ["r²SCAN single point with electric field gradients, 2 runs (6 atoms): 11 s (2,592 k-points) and 18 s (4,800 k-points) on 16 vCPUs (AMD EPYC)."]}}